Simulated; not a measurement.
{"formula": "CsLiHgS2", "space_group": "Cmme", "property": "point defect", "of": {"defect": "N on S's site"}, "method": {"name": "r²SCAN+rVV10 supercell at one k-point, searched from several starting structures in PBEsol, corrected for its size, and set against HSE06's band edges", "program": "VASP 6.6.1, with our DFT code for the band edges and the permittivity, and pydefect 0.10.1 for the correction", "known_error": "Twenty-four acceptors' levels were 0.26 eV from measured ones on average, and mostly too deep; formation energies were 0.5 eV off for Schottky and Frenkel pairs, nearly all in halides, and a like calculation of neutral oxygen vacancies was 0.8 eV off."}, "notes": ["Charges from +3 to −1 were calculated, in a supercell of 50 atoms whose images lie 9.9 Å apart. There, at one mean-value k-point, away from Γ, VASP relaxed 16 defect structures with PBEsol, and then, with r²SCAN+rVV10, the best at each charge that the defect held. A relaxation stops, often at its first step in the second functional, once it is predicted to gain under 4 meV more in the first or 8 meV in the second, and that gain is counted. One that runs out of steps may have up to 50 meV left. The size correction (after Kumagai and Oba) uses a static permittivity of 7.2 to 9.1 by axis.", "N₂ is taken as no richer than at 1000 K and 1 bar, and all else is at 0 K.", "The remaining notes are on the crystal's structure and ground state.", "The gap in r²SCAN+rVV10 is typically 20 to 30% too narrow, by our tests.", "With spin–orbit coupling a gap in r²SCAN+rVV10 is usually too narrow, so it needn't be nearer the real one than the gap without."], "caution": "Some of these results are doubtful; see the notes after them.", "values": {"host_band_gap_eV": 3.49, "stable_charges": [2, 1, 0, -1], "transition_levels": [{"charges": "+2/+1", "above_valence_band_eV": 0.23, "below_conduction_band_eV": 3.26}, {"charges": "+1/0", "above_valence_band_eV": 1.58, "below_conduction_band_eV": 1.91}, {"charges": "0/-1", "above_valence_band_eV": 2.06, "below_conduction_band_eV": 1.44}], "formation_energy_with_fermi_level_at_valence_band_top_eV": {"+2": 2.19, "+1": 2.43, "0": 4.01, "-1": 6.06}, "formation_energy_with_fermi_level_in_mid_gap_eV": 4.01, "growth_for_these_energies": {"favours_the_defect": "most", "chemical_potentials_from_elements_at_0_K_eV": {"N": -1.03, "S": -0.95}, "in_equilibrium_with": ["elemental Hg", "N₂ gas at 1000 K and 1 bar", "solid Li₂S from the Materials Project", "solid Cs₂HgS₂ (structure by analogy)"]}, "unpaired_electrons": {"+2": 1, "+1": 0, "0": 1, "-1": 0}, "capture_of_a_carrier": {"charge_before": -1, "captures": "hole", "zero_phonon_line_eV": 2.05, "relaxation_energy_eV": 0.64, "mean_phonon_energy_meV": 34, "huang_rhys_factor": null, "classical_barrier_to_nonradiative_capture_eV": 0.79, "emission_peak_if_radiative_eV": 1.42, "emission_width_at_300_K_eV": 0.46}}, "structure": {"cell": {"a": 6.146, "b": 14.265, "c": 6.137}, "sites": [["Cs", "4g", 0, 0.25, 0.26], ["Li", "4a", 0.25, 0, 0], ["Hg", "4d", 0, 0, 0.5], ["S", "8m", 0, 0.1057, 0.7886]], "relaxed_in": "r²SCAN+rVV10", "starting_structure": "a guess, made by putting other elements into another crystal's structure, and relaxing or resizing it with learned potentials"}, "ground_state": {"method": "r²SCAN+rVV10", "program": "our DFT code", "energy_above_hull_meV_per_atom": 0, "magnetic_order": "none"}, "notes_on_the_results": {"notes": ["Aligned by the mean electrostatic potential, HSE06's valence-band top lies 0.43 eV below r²SCAN+rVV10's, and its conduction-band bottom 0.18 eV above r²SCAN+rVV10's, whose gap is 2.88 eV with the supercell's settings. These values leave out spin–orbit coupling, which narrows the ground state's gap by 0.20 eV. Unless it is said below, a deep level stays put while those edges move, so its depth changes by that edge's shift.", "At a charge of −1, it has 1 Hg at 2.01 Å and 2 Li at 2.03 Å, where S had 1 Hg at 2.33 Å and 2 Li at 2.51 Å, and lies 0.3 Å off the site. At a charge of 0, with one unpaired electron and 88% of the atoms' spin on one N, it has 2 Li at 2.04 Å and 1 Hg at 2.05 Å, where S had 1 Hg at 2.33 Å and 2 Li at 2.51 Å, and lies 0.6 Å off the site. At a charge of +1, it has 1 S at 1.76 Å, 2 Li at 1.96 Å and 1 Hg at 2.11 Å, where S had 1 Hg at 2.33 Å and 2 Li at 2.51 Å, and lies 1.6 Å off the site, and one Hg atom has moved 0.8 Å off its site. At a charge of +2, with one unpaired electron and 89% of the atoms' spin on one N and one S, it has 1 S at 1.64 Å, 2 Li at 2.03 Å and 1 Hg at 2.15 Å, where S had 1 Hg at 2.33 Å and 2 Li at 2.51 Å, and lies 1.8 Å off the site, and one Hg atom has moved 0.9 Å off its site.", "At a charge of −1 the defect can capture a hole from the valence-band top, which frees 2.05 eV. The atoms then move, by 6.5 amu^½ Å in mass-weighted distance, and give 0.64 eV to phonons, so the emission peaks at 1.42 eV. Of that relaxation, 0.20 eV is the correction for the cell's size, mostly for the ions' polarisation beyond it. The motion and its forces are only those within the cell. By the forces that set off that motion, the phonons' mean energy is 34 meV, and so the Huang–Rhys factor is 19. That makes the band 0.35 eV wide at half its height in the cold, and 0.46 eV at 300 K. The two states' parabolas cross 0.79 eV up, which is the classical barrier to capture without light. Any error in HSE06's gap passes into these energies. Stiff modes rule the phonons' mean energy, and far softer ones the atoms' motion, so that Huang–Rhys factor can't be trusted. The hole is taken from its band's edge, though by this method it first traps itself in this crystal, by 0.19 eV, which would lower the zero-phonon line by as much. In our tests in GaN, this method's emission peaks were 0.15 to 0.9 eV too low.", "That near the valence-band top, and at so high a charge, (+2/+1) may not lie in the gap at all, given the error of the correction for the cell's size.", "With the Fermi level at the valence-band top, the formation energy is 3.63 eV at a charge of +3. By these runs that charge is never stable, and in a larger cell the defect may not keep it.", "The level (+2/+1) lies inside r²SCAN's own valence band, and would leave the gap if it moved with that edge to HSE06's. By this method, the last hole at a charge of +2 is bound hardly more deeply, if at all, than one that traps itself in the perfect crystal, which gains 0.19 eV with its self-interaction avoided. So it may belong or pass to the host, and that charge may not be stable. Only the nearest neighbours are listed, so longer bonds may be left out. HSE06 often makes so wide a gap too narrow, by a few tenths of an eV or, in the widest, by over 2 eV, so levels may lie further from one edge or both than is given, and one just inside the true gap may be missed. The edges' error also passes into the formation energies of charged states, and of those with a shallow or localised carrier.", "The remaining notes are on the crystal's structure and ground state.", "Learned potentials relaxed some other structures of this formula and put them higher, and DFT didn't calculate them, so one may still be lower."]}, "run_times": {"this_property": ["Our DFT code, r²SCAN single point, 2 runs (10 atoms): 8 s (36 k-points) and 15 s (144 k-points) on 4 vCPUs (Intel Xeon).", "Our DFT code, r²SCAN single point with band energies, 4 runs (10 atoms): from 5 s (90 k-points, bands at 4 k-points) to 22 s (36 k-points, bands at 64 k-points) on 4 vCPUs, summing to 54 s.", "Our DFT code, HSE06 single point with band energies (10 atoms, 36 k-points, bands at 4 k-points): 46 s on 16 vCPUs (AMD EPYC).", "Our DFT code, r²SCAN DFPT Γ-point phonons, permittivity and Born charges with their ground state (10 atoms, 36 k-points, further k-points of its own for the field's response): 15 s on 16 vCPUs (AMD EPYC).", "pydefect, finite-size charge corrections, 18 runs: 1 to 3 s each on 4 vCPUs (AMD EPYC), summing to 36 s.", "Its runs, timed or not, include those on the perfect crystal, and any on an element, but not those behind its hull of competing phases."]}}